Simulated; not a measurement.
{"formula": "Sn2(SO4)3", "space_group": "R-3", "property": "relaxed structure and formation energy", "method": {"name": "r²SCAN", "program": "dft", "known_error": "On layered and molecular crystals in our tests, it missed measured formation enthalpies by 0.09 eV per atom on average, and without dispersion forces made volumes 4% too large. Its competing phases and elements may have used any of our builds. Put on one zero, their energies agreed within 0.13 meV per atom in nine of ten, but about one magnetic run in fifty ended in another state."}, "notes": ["The values with spin–orbit coupling rest on a further run, with no atom moved. All the others leave it out.", "The hull is built from a list of measured and predicted phases of these elements, in the same method. Most of those were relaxed by a learned potential and then loosely by DFT, which in a few left the potential's cell as it was.", "A label such as Sn1 counts that element's sites, in the structure's order.", "The formation energy is relative to grey Sn, orthorhombic S₈ and O₂ molecules.", "The relaxed crystal is itself among the listed phases, one from the Materials Project.", "The gap in r²SCAN is typically 20 to 30% too narrow, by our tests."], "structure": {"cell": {"a": 8.391, "c": 25.194}, "sites": [["Sn", "6c", 0, 0, 0.1318], ["Sn", "6c", 0, 0, 0.3382], ["S", "18f", 0.0088, 0.3158, 0.2582], ["O", "18f", 0.0267, 0.2656, 0.2049], ["O", "18f", 0.072, 0.8417, 0.0713], ["O", "18f", 0.0838, 0.8529, 0.7065], ["O", "18f", 0.0906, 0.8637, 0.3855]], "relaxed_in": "r²SCAN", "before_relaxation": {"source": "a calculated one from the Alexandria database", "space_group": "R-3", "cell": {"a": 8.567, "c": 25.177}, "sites": [["Sn", "6c", 0, 0, 0.1385], ["Sn", "6c", 0, 0, 0.3389], ["S", "18f", 0.0142, 0.314, 0.2567], ["O", "18f", 0.0377, 0.2573, 0.2044], ["O", "18f", 0.0669, 0.8307, 0.0763], ["O", "18f", 0.0789, 0.8484, 0.706], ["O", "18f", 0.0923, 0.8663, 0.3871]]}}, "values": {"formation_energy_eV_per_atom": -1.454, "energy_above_hull_meV_per_atom": 17, "cohesive_energy_eV_per_atom": 4.36, "band_gap_eV": 3.77, "gap_is_direct": false, "least_direct_gap_eV": 3.78, "density_g_per_cm3": 3.41, "volume_Å3_per_atom": 15.06, "magnetic_order": "none", "formation_energy_with_spin_orbit_eV_per_atom": -1.45, "band_gap_with_spin_orbit_eV": 3.77, "least_direct_gap_with_spin_orbit_eV": 3.77, "dimensions_of_bonding": 2, "is_polar": false, "nearest_neighbours_Å": {"S–O": 1.44, "Sn–O": 2.04}, "neighbours": {"Sn1": "6 O (3 at 2.29 and 3 at 2.81 Å) [SnO₃ trigonal pyramid; 3 more O at 3.34 Å]", "Sn2": "6 O at 2.04 Å [SnO₆ octahedron]", "S": "4 O at 1.44 to 1.52 Å", "O1": "1 S at 1.44 Å and 1 Sn at 2.81 Å (S–O–Sn 150°)", "O2": "1 S at 1.47 Å and 1 Sn at 2.29 Å (S–O–Sn 119°)", "O3 and O4": "1 S at 1.51 to 1.52 Å and 1 Sn at 2.04 Å (S–O–Sn 136 to 141°)"}, "lowest_mixture_of_other_formulas": [{"formula": "Sn(SO4)2", "space_group": "Pbca", "share_of_atoms": 0.863, "formation_energy_eV_per_atom": -1.45, "structure_is_from": "the Materials Project"}, {"formula": "SnO2", "space_group": "P4_2/mnm", "share_of_atoms": 0.118, "formation_energy_eV_per_atom": -1.869, "structure_is_from": "the Materials Project"}, {"formula": "S", "share_of_atoms": 0.02}], "energy_above_that_mixture_meV_per_atom": 17}, "notes_on_the_results": {"notes": ["DFT reaches this structure both by itself and after a learned potential has taken the relaxation's first steps. No distortion of lower symmetry was looked for, except any that an order of spins or orbitals brings, so the crystal may be unstable against one.", "Through its 6 O, each Sn shares corners with 6 S. Through its 4 O, S shares corners with 4 Sn.", "The strongest bonds, judged by their lengths, form layers, and the shortest contact between those is Sn–O at 2.81 Å.", "Learned potentials relaxed some other structures of this formula and put them higher, and DFT didn't calculate them, so one may still be lower. The nearest are in space groups P2_1/c and R-3c, and are estimated to lie about 10 and 90 meV per atom higher.", "No moments survive from a start with parallel spins.", "The band gap is indirect, from a point near k = (0.2, −0.13, 0.08) to the zone-boundary point k = (0, 0, 1.5). The least direct gap lies at the zone-boundary point k = (0, 0, 1.5). Here k is in the reciprocal axes of the conventional cell."]}, "run_times": {"relaxation_and_ground_state": ["The learned potential PET-MAD, first guess at the structure, which DFT may not use (34 atoms): 15 s on 4 vCPUs (AMD EPYC).", "r²SCAN single point, 2 runs (34 atoms, 25 k-points, spin-polarised): 9 to 12 s each on 16 vCPUs (AMD EPYC).", "r²SCAN single point (34 atoms, 16 k-points): 11 s on 4 vCPUs (AMD EPYC).", "r²SCAN relaxation, 4 runs (34 atoms): from 13 s (16 k-points, 9 steps) to 21 s (16 k-points, 16 steps) on 16 vCPUs (AMD EPYC), summing to 63 s.", "r²SCAN single point with band energies, 2 runs (34 atoms, 25 k-points): 10 s (bands at 18 k-points) and 12 s (bands at 35 k-points) on 16 vCPUs (AMD EPYC).", "r²SCAN+SOC single point with band energies (34 atoms, 16 k-points, bands at 10 k-points): 19 s on 16 vCPUs (AMD EPYC).", "Together these used 35 vCPU-minutes."]}}